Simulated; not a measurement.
{"formula": "CsSm2CuS4", "space_group": "Cmcm", "property": "effective masses", "method": {"name": "r²SCAN+rVV10 without spin–orbit coupling or phonons, as the bare bands' conductivity masses, averaged over each edge's carriers at 300 K", "program": "Our DFT code and BoltzTraP2 26.3.1"}, "notes": ["A carrier's mass is the harmonic mean over directions.", "The distance to the next band is the least at one k-point, among the states within 0.1 eV of the edge.", "Real 4f levels, which are left out, can lie within the gap, and then take the place of a band edge.", "Spin–orbit coupling splits a degenerate valence top, and can make the holes' density-of-states mass lighter.", "Coordinates of k are in the reciprocal axes of the conventional cell.", "The remaining notes are on the crystal's structure and ground state.", "Sm is calculated as trivalent, with its 4f electrons held in the core, so their moment and levels are left out. Its PAW file is pslibrary's, regenerated with an added f projector that was set by agreement with VASP.", "Sm's empty 4f level may really lie below the conduction band, and narrow the gap.", "r²SCAN+rVV10 puts Cu's and Ag's filled d levels too high, so such a compound's gap is typically 0.6 to 1.1 eV too narrow, and can close."], "caution": "Some of these results are doubtful; see the notes after them.", "values": {"electron_mass_mₑ": 0.62, "electron_masses_by_direction_mₑ": {"along a": 0.3, "along b": 0.98, "along c": 1.8}, "electron_density_of_states_mass_mₑ": 0.8, "effective_density_of_conduction_states_at_300_K_per_cm3": 1.8e+19, "conduction_bottom_at": "zone-boundary point k = (0, 1, 0)", "distance_to_the_next_conduction_band_eV": 0.01, "hole_mass_mₑ": 2.3, "hole_masses_by_direction_mₑ": {"along a": 1.1, "along c": 3.6, "along b": 8.3}, "hole_density_of_states_mass_mₑ": 4.3, "effective_density_of_valence_states_at_300_K_per_cm3": 2.2e+20, "valence_top_at": "zone-boundary point k = (0, 1, 0.5)", "distance_to_the_next_valence_band_eV": 0.0}, "structure": {"cell": {"a": 4.043, "b": 14.181, "c": 13.928}, "sites": [["Cs", "4c", 0, 0.104, 0.25], ["Sm", "8f", 0, 0.3656, 0.0603], ["Cu", "4c", 0, 0.8316, 0.25], ["S", "4a", 0, 0, 0], ["S", "4c", 0, 0.417, 0.25], ["S", "8f", 0, 0.2577, 0.6093]], "relaxed_in": "r²SCAN+rVV10", "starting_structure": "a calculated one from the Alexandria database"}, "ground_state": {"method": "r²SCAN+rVV10", "program": "our DFT code", "energy_above_hull_meV_per_atom": 0, "magnetic_order_without_4f_moments": "none"}, "notes_on_the_results": {"notes": ["Two bands meet at the valence top, to within 5 meV.", "The gap of these bands, 1.09 eV, is well under HSE06's, 1.84, so their edges may be other states than the real ones, or have other shapes."], "on_the_method": {"known_error": "These bands' gap is far from HSE06's, which our tests don't cover, and a light band's mass can then be off by a factor of two or more."}}, "run_times": {"this_property": ["Our DFT code, r²SCAN+rVV10 single point with band energies, 6 runs (16 atoms, 24 k-points): from 10 s (bands at 242 k-points) to 36 s (bands at 320 k-points) on 16 vCPUs, summing to 2.0 min.", "Our DFT code, r²SCAN+rVV10 single point with band energies (16 atoms, 24 k-points, bands at 1 k-point): 20 s on 4 vCPUs (Intel Xeon).", "BoltzTraP2, band interpolation and Boltzmann transport (16 atoms, 7 bands, 440 irreducible k-points): 15 s on 4 vCPUs (Intel Xeon).", "Together these used 35 vCPU-minutes."]}}